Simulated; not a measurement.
{"formula": "ZrSe3", "space_group": "P2_1/m", "property": "an insulator's quasiparticle gap, with spin–orbit coupling", "method": {"name": "G₀W₀ with spin–orbit coupling, starting from the crystal as relaxed in r²SCAN+rVV10", "program": "dft", "run_in": "G₀W₀ with spin–orbit coupling", "as_run": ["G₀W₀ from r²SCAN, by the DFT code, on the structure that r²SCAN+rVV10 relaxed in the DFT code, with the screening's full dependence on frequency and without phonons. Each band edge is then moved as spin–orbit coupling moves it in r²SCAN."], "by_quantity": ["band gap, least direct gap: G₀W₀ from r²SCAN, plus r²SCAN's shift by spin–orbit coupling"], "in_general": "One step of many-body perturbation theory corrects the band edges, usually r²SCAN's. With elements beyond Ni, each then moves as spin–orbit coupling moves it in r²SCAN. Excitons and phonons are left out. On 23 heavy-atom crystals it missed measured gaps by 0.2 eV on average and 0.9 at worst, mostly too wide. Beyond those, CsF's was 0.8 too narrow. Copper's filled d levels make gaps about 1 eV too narrow, probably partly because our basis is incomplete. The DFT code calculates the quasiparticle levels, and r²SCAN's with and without the coupling. Our own scripts extrapolate the first in plane waves and k-points, interpolate them onto the crystal's denser bands, and add the coupling's effect.", "caveats": ["No parameter was fitted to measurement, but r²SCAN is G₀W₀'s usual start here because it came nearest to measured gaps in tests, which may have included this crystal."]}, "notes": ["G₀W₀ from r²SCAN, by the DFT code, on the structure that r²SCAN+rVV10 relaxed in the DFT code, with the screening's full dependence on frequency and without phonons. Each band edge is then moved as spin–orbit coupling moves it in r²SCAN."], "structure": {"cell": {"a": 5.438, "b": 3.762, "c": 9.494, "beta": 97.56}, "sites": [["Zr", "2e", 0.2144, 0.25, 0.3435], ["Se", "2e", 0.0446, 0.25, 0.8267], ["Se", "2e", 0.6141, 0.25, 0.8326], ["Se", "2e", 0.737, 0.25, 0.4456]], "relaxed_in": "r²SCAN+rVV10", "starting_structure": "a measured one from the Crystallography Open Database"}, "values": {"band_gap_by_G₀W₀_plus_r²SCAN's_shift_by_spin–orbit_coupling_in_eV": 1.22, "least_direct_gap_by_G₀W₀_plus_r²SCAN's_shift_by_spin–orbit_coupling_in_eV": 1.47, "excess_of_the_least_direct_gap_over_the_band_gap_by_G₀W₀_plus_r²SCAN's_shift_by_spin–orbit_coupling_in_eV": 0.24}, "notes_on_the_results": {"notes": ["Band gap in G₀W₀, with spin–orbit coupling: 1.22 eV, indirect, from Γ to the zone-boundary point k = (0.5, 0, 0). The least direct gap is 1.47 eV, at the zone-boundary point k = (0, 0, 0.5). Here k is in the reciprocal axes of the conventional cell. Without the coupling the band gap is 1.30 eV. The steps and the error that follow are of that gap.", "In r²SCAN without rVV10, G₀W₀'s two edge states lie 0.63 eV apart. With bare exact exchange in place of r²SCAN's exchange and correlation they would lie 5.7 eV apart, so screening takes back 4.4 eV. The quasiparticles' weights Z are 0.77 at the top and 0.77 at the bottom.", "Convergence: 72 k-points, with the screening and the empty bands cut off at 100 eV, give an unconverged 1.21 eV. Extrapolating the mesh, from 40 and 72 points, changes that by −0.01 eV. Extrapolating the basis, by runs with harder PAW files and cutoffs of up to 260 eV on a coarser mesh, and by a remainder that is fitted to higher cutoffs in small cells, changes it by +0.10 eV. The numerical error is about ±0.06 eV, mostly from the basis."], "on_the_method": {"caveats": ["The numerical error is about ±0.06 eV, mostly from the basis."], "uncertainty_of_the_calculation": {"band gap": "0.06 eV"}}}, "run_times": {"this_calculation": ["G₀W₀@r²SCAN quasiparticle energies with their ground state, 3 runs (8 atoms): from 17 s (40 k-points, 497 bands, 100 eV screening cutoff) to 68 s (72 k-points, 497 bands, 100 eV screening cutoff) on 16 vCPUs, summing to 1.8 min.", "G₀W₀@r²SCAN quasiparticle energies with their ground state, 3 runs (8 atoms, 4 k-points): from 48 s (497 bands, 100 eV screening cutoff) to 2.3 min (987 bands, 165 eV screening cutoff) on 4 vCPUs (Intel Xeon), summing to 4.2 min.", "r²SCAN+rVV10 single point with band energies, 2 runs (8 atoms, 120 k-points): 21 s (bands at 35 k-points) and 37 s (bands at 1 k-point) on 4 vCPUs (Intel Xeon).", "r²SCAN single point, 2 runs (8 atoms): 15 s (48 k-points) and 20 s (210 k-points) on 4 vCPUs (Intel Xeon).", "r²SCAN single point with band energies (8 atoms, 120 k-points, bands at 191 k-points): 21 s on 16 vCPUs (Intel Xeon).", "r²SCAN single point with band energies, 4 runs (8 atoms, 120 k-points): from 11 s (bands at 11 k-points) to 22 s (bands at 1 k-point) on 4 vCPUs (Intel Xeon), summing to 64 s.", "r²SCAN+SOC single point with band energies (8 atoms, 80 k-points, with a search for the band edges over many further k-points): 18 s on 16 vCPUs (AMD EPYC).", "Together these used 67 vCPU-minutes."]}}